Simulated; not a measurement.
{"subject": "A step of wet etching: the Si–O bond of Si(OH)F₂–OSiH₃, attacked in water by HO₂⁻, keeping its O–O bond, with 3 further water molecules", "context": "The cluster is a free molecule that stands for one site of SiO₂, with no lattice to hold it. The etchant is met in the SC-1 clean. Clusters and etchants are crossed systematically, so this needn't be a workable etch, and one step's rate isn't a film's etch rate.", "cluster_smiles": "O[Si:1](F)(F)[O:2][SiH3]", "etchant_smiles": "[O-:3]O", "numbered_atoms": "1 is the centre, 2 leaves it, and 3 or an atom like it attacks. Protons on N, O, S and halogens are free to move, so the names are of the starting forms.", "total_charge": -1, "method": {"search": "A learned potential (OrbMol-v2), with a correction for the solvent that we fitted to DFT, searched at random for the complexes, intermediates and saddles, with protons passing directly or by way of the other molecules. It kept only paths on which the named etchant breaks the named bond, though a water may bind the centre too, and which leave the cluster's other bonds whole. So an attack by another of the molecules, on another bond or on a capping group may be faster. Most of that search ran on a quicker network that we taught to copy the potential, which then refined the lowest. All structures are closed shells, so no path by way of radicals, or of the solid's own electrons and holes, was searched.", "structures_and_vibrations": "B3LYP-D4 in PySCF, in a C-PCM continuum of water with SMD's radii (but at least 2 Å for metals), then converged the lowest candidates, followed each saddle downhill to both its ends by relaxations in short steps, and gave the vibrations, by differences of its forces. Its basis is def2-SVP on H to F, and def2-TZVP on heavier atoms without the main groups' f functions, with diffuse functions on N, chalcogens and halogens. Every structure, vibration and energy here is from DFT or beyond. ", "energies": "Final energies are single points by PySCF, in the def2-TZVPD basis with density fitting, in SMD's continuum of water at 25 °C, with SMD18's radii for Br and I and at least 2 Å for each metal. Elements past Kr have def2's scalar-relativistic core potentials, and there is no other relativity, no spin–orbit coupling and no counterpoise correction. The second continuum is C-PCM, with 1.2 times the van der Waals radii (1.32 Å for H, and at least 2.4 Å for metals) and no surface tensions. The values in a vacuum are on the same structures. There most ions with two or more negative charges don't bind their last electrons, which only the basis holds in. CCSD(T) is a composite estimate of its basis limit in a vacuum, with ωB97M-V's solvation energy added: Hartree–Fock in quadruple zeta, MP2's correlation extrapolated from triple and quadruple zeta (both by PySCF), and Psi4's DLPNO-CCSD(T) less its local MP2 in triple zeta, with its normal cut-offs, but for a tight one on pairs and looser ones on triples. The bases are jun-cc-pV(n+d)Z for H, B to F and Al to Cl, cc-pwCVnZ for the d block, and aug-cc-pwCVnZ less its highest diffuse shell for the heavier p block, with core potentials from Cu on. The d block's outer cores and the heavier p block's d shells are correlated, and other cores are frozen. On 14 small reactions of ours, the local approximation was 0.014 eV (0.6% of their mean size) from canonical CCSD(T) on average, and at most 0.04 eV (3%), and bound every complex a little too weakly.", "charges_and_bond_orders": "Charges, Wiberg's bond orders (both in intrinsic atomic orbitals) and frontier levels are ωB97M-V's in SMD. Atoms are numbered by their lines in that point's own structure, and angles are in degrees.", "free_energies": "A free energy adds to each method's energy the zero-point and thermal terms of a rigid rotor and harmonic oscillator, with Grimme's free-rotor entropy for soft modes, at 1 mol/L. Each state is the lowest arrangement that was found for it, with no symmetry number or entropy of conformers, so values are for one bond. Changes of conformer and of hydrogen bonds, the moves of protons away from an intermediate's centre or within the reactants' and products' complexes, and a metal's uptake of water are all taken to be fast.", "barriers_and_rates": "The barrier is the largest rise in free energy along the path, from the separate reactants, their complex, or any intermediate that is reached before that rise's top. B3LYP-D4, with estimated thermal terms, judges which minima off the path are so reached. But where such a minimum seemed deep enough to raise the barrier, and its way in lay within about 30 kJ/mol of that top, ωB97M-V at 25 °C settles it for all methods. Every method's barrier is along the path that is lowest by ωB97M-V, which needn't be its own lowest. Rates are Eyring's, with no tunnelling or recrossing. The continuum is that of pure water at 25 °C at every temperature, which is a rough stand-in for a hot or concentrated bath, and its own entropy is counted in the energy. Bringing molecules together costs a gas's entropy here, so a barrier from the separate reactants probably grows too fast with temperature, by roughly 15 kJ/mol in 100 K, and these rates give no reliable activation energy."}, "known_errors": "These calculations missed their check against measurements, in every method. On 31 measured rates of molecules in water, ωB97M-V's barriers are 13 kJ/mol (17%) off on average, which is over a hundredfold in rate. It orders 49 of 53 clearly different pairs of molecules' rates rightly, but its differences are about as far off as the measured ones are large. Against 19 etch rates of Si, Ge and their compounds, each taken as one site's barrier, it's 27 kJ/mol (30%) off, and orders only 16 of 21 clear pairs rightly, so it doesn't predict selectivities. Its 22 activation energies are 30 kJ/mol (51%) too low on average. No molecule tested an oxidation, fluoride's attack on Si, or any bond of Si or Ge but Si–O, and nothing tested HfO₂, ZrO₂, a low-k film or any III–V compound but AlN. For Si–O bonds, ωB97M-V's barriers are 13 kJ/mol (19%) too high on average for four methylsiloxanes with H₃O⁺ and OH⁻, but 30 (30%) too low against six etch rates of silica. In our own tests, three new searches in place of the one, with an earlier and less thorough way of following them up, moved 102 barriers by 4 kJ/mol (6%) on average, 13 of them by over 10, and by at most 26. Converging and vibrating the structures again in a triple-zeta basis on every atom moved 21 smaller cases' barriers by 1.2 kJ/mol (1.4%) on average, and by at most 4. The forces leave out the grid's response. Adding it, on a finer grid, moved 34 structures' free energies by 0.3 kJ/mol on average (0.4% of a typical barrier), and by at most 3.", "separate_reactants": {"about": "The zero of every level is the cluster alone at 1 mol/L, and the etchant together with its waters at 1 mol/L, each in the continuum. The etchant's waters are arranged as in a further search, for forms with fewer hydrogen bonds, whose softer vibrations lower the free energy. ", "cluster": {"centre": "Si2", "centre's_charge": 2.09, "centre's_neighbours": [{"atoms": "Si2–O5", "group": "O(Si), which leaves", "length_ang": 1.585, "bond_order": 0.78, "charge": -1.02, "hydrogen_bonds_accepted": 0}, {"atoms": "Si2–O1", "group": "OH", "length_ang": 1.609, "bond_order": 0.79, "charge": -0.91, "hydrogen_bonds_accepted": 0, "angle_from_the_leaving_atom": 111}, {"atoms": "Si2–F3", "group": "F", "length_ang": 1.598, "bond_order": 0.64, "charge": -0.58, "hydrogen_bonds_accepted": 0, "angle_from_the_leaving_atom": 110}, {"atoms": "Si2–F4", "group": "F", "length_ang": 1.598, "bond_order": 0.64, "charge": -0.58, "hydrogen_bonds_accepted": 0, "angle_from_the_leaving_atom": 110}], "highest_filled_eV": -11.554, "lowest_empty_eV": 0.622, "imaginary_modes_counted_as_real_per_cm": ["61i"]}, "etchant_with_its_waters": {"molecules": "HO₂⁻ + 3 H₂O", "highest_filled_eV": -8.871, "imaginary_modes_counted_as_real_per_cm": ["54i"]}}, "mechanism": "associative: the centre takes a new group, and the bond breaks afterwards", "lowest_path_found": [{"point": "the reactants' complex", "molecules": "Si₂H₃O₂F₂⁻ + H₂O₂ + 3 H₂O", "free_energy_at_25_C_kJ_per_mol": {"ωB97M-V": -23.9, "PBE0-D3(BJ)": -26.2, "r²SCAN-D4": -26.4, "LC-ωPBE-D3(BJ)": -21.8, "CCSD(T)": -22.1, "ωB97M-V in C-PCM": -29.2}, "energy_without_thermal_terms_by_ωB97M-V_kJ_per_mol": -94.2, "centre": "Si2", "centre's_charge": 2.0, "centre's_neighbours": [{"atoms": "Si2–O5", "group": "O(Si), which leaves", "length_ang": 1.616, "bond_order": 0.73, "charge": -1.02, "hydrogen_bonds_accepted": 0}, {"atoms": "Si2–O1", "group": "O", "length_ang": 1.568, "bond_order": 0.98, "charge": -1.04, "hydrogen_bonds_accepted": 3, "angle_from_the_leaving_atom": 117}, {"atoms": "Si2–F3", "group": "F", "length_ang": 1.616, "bond_order": 0.61, "charge": -0.59, "hydrogen_bonds_accepted": 0, "angle_from_the_leaving_atom": 105}, {"atoms": "Si2–F4", "group": "F", "length_ang": 1.617, "bond_order": 0.61, "charge": -0.59, "hydrogen_bonds_accepted": 0, "angle_from_the_leaving_atom": 106}], "imaginary_modes_counted_as_real_per_cm": ["18i"]}, {"point": "saddle 1", "what": "Between the two ends of its descents, Si2–O7 forms.", "unstable_mode_per_cm": "87i", "that_mode_mostly_changes": ["Si2–O7"], "free_energy_at_25_C_kJ_per_mol": {"ωB97M-V": 21.6, "PBE0-D3(BJ)": 28.1, "r²SCAN-D4": 16.5, "LC-ωPBE-D3(BJ)": 28.8, "CCSD(T)": 27.3, "ωB97M-V in C-PCM": 21.3}, "energy_without_thermal_terms_by_ωB97M-V_kJ_per_mol": -50.9, "centre": "Si2", "centre's_charge": 2.02, "centre's_neighbours": [{"atoms": "Si2–O5", "group": "O(Si), which leaves", "length_ang": 1.606, "bond_order": 0.75, "charge": -1.01, "hydrogen_bonds_accepted": 0}, {"atoms": "Si2–O1", "group": "OH", "length_ang": 1.609, "bond_order": 0.82, "charge": -0.93, "hydrogen_bonds_accepted": 0, "angle_from_the_leaving_atom": 120}, {"atoms": "Si2–F3", "group": "F", "length_ang": 1.622, "bond_order": 0.6, "charge": -0.6, "hydrogen_bonds_accepted": 0, "angle_from_the_leaving_atom": 103}, {"atoms": "Si2–F4", "group": "F", "length_ang": 1.609, "bond_order": 0.62, "charge": -0.57, "hydrogen_bonds_accepted": 0, "angle_from_the_leaving_atom": 114}, {"atoms": "Si2–O7", "group": "O(O)", "length_ang": 2.586, "bond_order": 0.13, "charge": -0.54, "hydrogen_bonds_accepted": 3, "angle_from_the_leaving_atom": 78}]}, {"point": "intermediate 1", "what": "an adduct", "molecules": "Si₂H₅O₄F₂⁻ + 3 H₂O", "free_energy_at_25_C_kJ_per_mol": {"ωB97M-V": -24.8, "PBE0-D3(BJ)": -17.3, "r²SCAN-D4": -25.7, "LC-ωPBE-D3(BJ)": -18.0, "CCSD(T)": -16.8, "ωB97M-V in C-PCM": -26.3}, "energy_without_thermal_terms_by_ωB97M-V_kJ_per_mol": -113.7, "centre": "Si2", "centre's_charge": 1.94, "centre's_neighbours": [{"atoms": "Si2–O5", "group": "O(Si), which leaves", "length_ang": 1.682, "bond_order": 0.64, "charge": -1.01, "hydrogen_bonds_accepted": 1}, {"atoms": "Si2–O1", "group": "OH", "length_ang": 1.669, "bond_order": 0.72, "charge": -0.92, "hydrogen_bonds_accepted": 0, "angle_from_the_leaving_atom": 120}, {"atoms": "Si2–F3", "group": "F", "length_ang": 1.675, "bond_order": 0.52, "charge": -0.64, "hydrogen_bonds_accepted": 0, "angle_from_the_leaving_atom": 91}, {"atoms": "Si2–F4", "group": "F", "length_ang": 1.728, "bond_order": 0.47, "charge": -0.64, "hydrogen_bonds_accepted": 0, "angle_from_the_leaving_atom": 90}, {"atoms": "Si2–O7", "group": "O(O)", "length_ang": 1.724, "bond_order": 0.62, "charge": -0.55, "hydrogen_bonds_accepted": 1, "angle_from_the_leaving_atom": 117}]}, {"point": "saddle 2", "what": "Between the two ends of its descents, Si2–O10 forms.", "unstable_mode_per_cm": "62i", "that_mode_mostly_changes": ["Si2–O10"], "free_energy_at_25_C_kJ_per_mol": {"ωB97M-V": 6.3, "PBE0-D3(BJ)": 17.8, "r²SCAN-D4": 6.7, "LC-ωPBE-D3(BJ)": 15.1, "CCSD(T)": 16.6, "ωB97M-V in C-PCM": -0.5}, "energy_without_thermal_terms_by_ωB97M-V_kJ_per_mol": -73.7, "centre": "Si2", "centre's_charge": 1.92, "centre's_neighbours": [{"atoms": "Si2–O5", "group": "O(Si), which leaves", "length_ang": 1.675, "bond_order": 0.64, "charge": -1.03, "hydrogen_bonds_accepted": 0}, {"atoms": "Si2–O1", "group": "OH", "length_ang": 1.71, "bond_order": 0.63, "charge": -0.91, "hydrogen_bonds_accepted": 1, "angle_from_the_leaving_atom": 100}, {"atoms": "Si2–F3", "group": "F", "length_ang": 1.681, "bond_order": 0.52, "charge": -0.62, "hydrogen_bonds_accepted": 0, "angle_from_the_leaving_atom": 99}, {"atoms": "Si2–F4", "group": "F", "length_ang": 1.681, "bond_order": 0.54, "charge": -0.63, "hydrogen_bonds_accepted": 0, "angle_from_the_leaving_atom": 100}, {"atoms": "Si2–O7", "group": "O(O)", "length_ang": 1.777, "bond_order": 0.54, "charge": -0.53, "hydrogen_bonds_accepted": 1, "angle_from_the_leaving_atom": 101}, {"atoms": "Si2–O10", "group": "OH₂", "length_ang": 2.554, "bond_order": 0.14, "charge": -0.77, "hydrogen_bonds_accepted": 0, "angle_from_the_leaving_atom": 177}]}, {"point": "intermediate 2", "what": "an adduct", "molecules": "Si₂H₇O₅F₂⁻ + 2 H₂O", "free_energy_at_25_C_kJ_per_mol": {"ωB97M-V": 4.9, "PBE0-D3(BJ)": 15.8, "r²SCAN-D4": 3.5, "LC-ωPBE-D3(BJ)": 11.1, "CCSD(T)": 17.5, "ωB97M-V in C-PCM": -0.3}, "energy_without_thermal_terms_by_ωB97M-V_kJ_per_mol": -84.5, "centre": "Si2", "centre's_charge": 1.89, "centre's_neighbours": [{"atoms": "Si2–O5", "group": "O(Si), which leaves", "length_ang": 1.722, "bond_order": 0.59, "charge": -1.04, "hydrogen_bonds_accepted": 0}, {"atoms": "Si2–O1", "group": "OH", "length_ang": 1.745, "bond_order": 0.57, "charge": -0.92, "hydrogen_bonds_accepted": 1, "angle_from_the_leaving_atom": 96}, {"atoms": "Si2–F3", "group": "F", "length_ang": 1.691, "bond_order": 0.51, "charge": -0.64, "hydrogen_bonds_accepted": 0, "angle_from_the_leaving_atom": 96}, {"atoms": "Si2–F4", "group": "F", "length_ang": 1.693, "bond_order": 0.51, "charge": -0.65, "hydrogen_bonds_accepted": 0, "angle_from_the_leaving_atom": 92}, {"atoms": "Si2–O7", "group": "O(O)", "length_ang": 1.83, "bond_order": 0.48, "charge": -0.53, "hydrogen_bonds_accepted": 1, "angle_from_the_leaving_atom": 93}, {"atoms": "Si2–O10", "group": "OH₂", "length_ang": 1.965, "bond_order": 0.36, "charge": -0.69, "hydrogen_bonds_accepted": 0, "angle_from_the_leaving_atom": 178}]}, {"point": "saddle 3", "what": "Between the two ends of its descents, H16 moves from O9 to O5 and H21 moves from O1 to O9.", "unstable_mode_per_cm": "379i", "that_mode_mostly_changes": ["O5–H16", "O9–H16"], "free_energy_at_25_C_kJ_per_mol": {"ωB97M-V": 45.3, "PBE0-D3(BJ)": 50.1, "r²SCAN-D4": 34.0, "LC-ωPBE-D3(BJ)": 47.7, "CCSD(T)": 62.9, "ωB97M-V in C-PCM": 38.9}, "energy_without_thermal_terms_by_ωB97M-V_kJ_per_mol": -41.5, "centre": "Si2", "centre's_charge": 1.87, "centre's_neighbours": [{"atoms": "Si2–O5", "group": "O(Si), which leaves", "length_ang": 1.84, "bond_order": 0.44, "charge": -0.94, "hydrogen_bonds_accepted": 1}, {"atoms": "Si2–O1", "group": "OH", "length_ang": 1.759, "bond_order": 0.56, "charge": -0.89, "hydrogen_bonds_accepted": 1, "angle_from_the_leaving_atom": 88}, {"atoms": "Si2–F3", "group": "F", "length_ang": 1.716, "bond_order": 0.5, "charge": -0.65, "hydrogen_bonds_accepted": 0, "angle_from_the_leaving_atom": 179}, {"atoms": "Si2–F4", "group": "F", "length_ang": 1.709, "bond_order": 0.5, "charge": -0.65, "hydrogen_bonds_accepted": 0, "angle_from_the_leaving_atom": 90}, {"atoms": "Si2–O7", "group": "O(O)", "length_ang": 1.847, "bond_order": 0.47, "charge": -0.55, "hydrogen_bonds_accepted": 1, "angle_from_the_leaving_atom": 90}, {"atoms": "Si2–O10", "group": "OH", "length_ang": 1.755, "bond_order": 0.56, "charge": -0.88, "hydrogen_bonds_accepted": 1, "angle_from_the_leaving_atom": 87}], "other_changing_bonds": [{"atoms": "O1–H21", "length_ang": 1.663, "bond_order": 0.14}, {"atoms": "O5–H16", "length_ang": 1.294, "bond_order": 0.34}, {"atoms": "O9–H16", "length_ang": 1.138, "bond_order": 0.49}]}, {"point": "intermediate 3", "what": "an adduct", "molecules": "Si₂H₇O₅F₂⁻ + 2 H₂O", "free_energy_at_25_C_kJ_per_mol": {"ωB97M-V": 24.9, "PBE0-D3(BJ)": 36.0, "r²SCAN-D4": 25.0, "LC-ωPBE-D3(BJ)": 30.4, "CCSD(T)": 39.5, "ωB97M-V in C-PCM": 19.1}, "energy_without_thermal_terms_by_ωB97M-V_kJ_per_mol": -63.8, "centre": "Si2", "centre's_charge": 1.89, "centre's_neighbours": [{"atoms": "Si2–O5", "group": "OH(Si), which leaves", "length_ang": 1.994, "bond_order": 0.32, "charge": -0.84, "hydrogen_bonds_accepted": 0}, {"atoms": "Si2–O1", "group": "OH", "length_ang": 1.715, "bond_order": 0.62, "charge": -0.94, "hydrogen_bonds_accepted": 0, "angle_from_the_leaving_atom": 87}, {"atoms": "Si2–F3", "group": "F", "length_ang": 1.696, "bond_order": 0.52, "charge": -0.65, "hydrogen_bonds_accepted": 0, "angle_from_the_leaving_atom": 175}, {"atoms": "Si2–F4", "group": "F", "length_ang": 1.693, "bond_order": 0.51, "charge": -0.65, "hydrogen_bonds_accepted": 0, "angle_from_the_leaving_atom": 87}, {"atoms": "Si2–O7", "group": "O(O)", "length_ang": 1.814, "bond_order": 0.5, "charge": -0.55, "hydrogen_bonds_accepted": 1, "angle_from_the_leaving_atom": 88}, {"atoms": "Si2–O10", "group": "OH", "length_ang": 1.749, "bond_order": 0.56, "charge": -0.88, "hydrogen_bonds_accepted": 1, "angle_from_the_leaving_atom": 82}]}, {"point": "saddle 4", "what": "Between the two ends of its descents, Si2–O5 breaks.", "unstable_mode_per_cm": "91i", "that_mode_mostly_changes": ["Si2–O5"], "free_energy_at_25_C_kJ_per_mol": {"ωB97M-V": 25.0, "PBE0-D3(BJ)": 37.6, "r²SCAN-D4": 26.3, "LC-ωPBE-D3(BJ)": 33.0, "CCSD(T)": 38.5, "ωB97M-V in C-PCM": 18.9}, "energy_without_thermal_terms_by_ωB97M-V_kJ_per_mol": -61.9, "centre": "Si2", "centre's_charge": 1.91, "centre's_neighbours": [{"atoms": "Si2–O5", "group": "OH(Si), which leaves", "length_ang": 2.258, "bond_order": 0.21, "charge": -0.86, "hydrogen_bonds_accepted": 0}, {"atoms": "Si2–O1", "group": "OH", "length_ang": 1.7, "bond_order": 0.65, "charge": -0.95, "hydrogen_bonds_accepted": 0, "angle_from_the_leaving_atom": 176}, {"atoms": "Si2–F3", "group": "F", "length_ang": 1.682, "bond_order": 0.53, "charge": -0.64, "hydrogen_bonds_accepted": 0, "angle_from_the_leaving_atom": 84}, {"atoms": "Si2–F4", "group": "F", "length_ang": 1.678, "bond_order": 0.53, "charge": -0.63, "hydrogen_bonds_accepted": 0, "angle_from_the_leaving_atom": 79}, {"atoms": "Si2–O7", "group": "O(O)", "length_ang": 1.795, "bond_order": 0.52, "charge": -0.54, "hydrogen_bonds_accepted": 1, "angle_from_the_leaving_atom": 86}, {"atoms": "Si2–O10", "group": "OH", "length_ang": 1.726, "bond_order": 0.58, "charge": -0.89, "hydrogen_bonds_accepted": 1, "angle_from_the_leaving_atom": 79}]}, {"point": "the products' complex", "molecules": "SiH₃O₄F₂⁻ + SiH₄O + 2 H₂O", "free_energy_at_25_C_kJ_per_mol": {"ωB97M-V": -16.0, "PBE0-D3(BJ)": -9.9, "r²SCAN-D4": -17.3, "LC-ωPBE-D3(BJ)": -10.3, "CCSD(T)": -8.4, "ωB97M-V in C-PCM": -21.5}, "energy_without_thermal_terms_by_ωB97M-V_kJ_per_mol": -98.3, "centre": "Si2", "centre's_charge": 1.95, "centre's_neighbours": [{"atoms": "Si2–O5", "group": "OH(Si), which leaves", "length_ang": 3.905, "bond_order": 0, "charge": -0.94, "hydrogen_bonds_accepted": 0}, {"atoms": "Si2–O1", "group": "OH", "length_ang": 1.685, "bond_order": 0.67, "charge": -0.89, "hydrogen_bonds_accepted": 1}, {"atoms": "Si2–F3", "group": "F", "length_ang": 1.707, "bond_order": 0.48, "charge": -0.64, "hydrogen_bonds_accepted": 0}, {"atoms": "Si2–F4", "group": "F", "length_ang": 1.687, "bond_order": 0.52, "charge": -0.65, "hydrogen_bonds_accepted": 0}, {"atoms": "Si2–O7", "group": "O(O)", "length_ang": 1.724, "bond_order": 0.6, "charge": -0.53, "hydrogen_bonds_accepted": 1}, {"atoms": "Si2–O10", "group": "OH", "length_ang": 1.67, "bond_order": 0.71, "charge": -0.92, "hydrogen_bonds_accepted": 0}]}], "another_path": {"mechanism": "associative: the centre takes a new group, and the bond breaks afterwards", "points": ["the reactants' complex", "saddle 1", "intermediate 1", {"point": "saddle 5", "what": "Between the two ends of its descents, Si2–O5 breaks and H16 moves from O8 to O5.", "unstable_mode_per_cm": "111i", "that_mode_mostly_changes": ["Si2–O5"], "free_energy_at_25_C_kJ_per_mol": {"ωB97M-V": 46.4, "PBE0-D3(BJ)": 41.6, "r²SCAN-D4": 32.7, "LC-ωPBE-D3(BJ)": 52.0, "CCSD(T)": 55.1, "ωB97M-V in C-PCM": 34.4}, "energy_without_thermal_terms_by_ωB97M-V_kJ_per_mol": -31.8, "centre": "Si2", "centre's_charge": 2.01, "centre's_neighbours": [{"atoms": "Si2–O5", "group": "O(Si), which leaves", "length_ang": 2.65, "bond_order": 0.11, "charge": -1.02, "hydrogen_bonds_accepted": 2}, {"atoms": "Si2–O1", "group": "OH", "length_ang": 1.595, "bond_order": 0.85, "charge": -0.93, "hydrogen_bonds_accepted": 0, "angle_from_the_leaving_atom": 83}, {"atoms": "Si2–F3", "group": "F", "length_ang": 1.614, "bond_order": 0.61, "charge": -0.59, "hydrogen_bonds_accepted": 0, "angle_from_the_leaving_atom": 172}, {"atoms": "Si2–F4", "group": "F", "length_ang": 1.604, "bond_order": 0.62, "charge": -0.57, "hydrogen_bonds_accepted": 0, "angle_from_the_leaving_atom": 77}, {"atoms": "Si2–O7", "group": "O(O)", "length_ang": 1.659, "bond_order": 0.72, "charge": -0.58, "hydrogen_bonds_accepted": 0, "angle_from_the_leaving_atom": 78}], "other_changing_bonds": [{"atoms": "O5–H16", "length_ang": 1.378, "bond_order": 0.27}, {"atoms": "O8–H16", "length_ang": 1.07, "bond_order": 0.57}]}, "the products' complex"], "barrier_at_25_C_kJ_per_mol": {"ωB97M-V": 85.8, "PBE0-D3(BJ)": 75.2, "r²SCAN-D4": 70.9, "LC-ωPBE-D3(BJ)": 86.5, "CCSD(T)": 85.8, "ωB97M-V in C-PCM": 76.2}}, "other_minima": [{"point": "intermediate 4", "what": "an adduct", "molecules": "Si₂H₅O₃F₂⁻ + H₂O₂ + 2 H₂O", "free_energy_at_25_C_kJ_per_mol": {"ωB97M-V": -39.5, "PBE0-D3(BJ)": -33.6, "r²SCAN-D4": -38.2, "LC-ωPBE-D3(BJ)": -34.5, "CCSD(T)": -30.7, "ωB97M-V in C-PCM": -41.8}, "energy_without_thermal_terms_by_ωB97M-V_kJ_per_mol": -128.9, "centre": "Si2", "centre's_charge": 1.94, "centre's_neighbours": [{"atoms": "Si2–O5", "group": "O(Si), which leaves", "length_ang": 1.666, "bond_order": 0.67, "charge": -1.03, "hydrogen_bonds_accepted": 0}, {"atoms": "Si2–O1", "group": "OH", "length_ang": 1.67, "bond_order": 0.72, "charge": -0.92, "hydrogen_bonds_accepted": 0, "angle_from_the_leaving_atom": 120}, {"atoms": "Si2–F3", "group": "F", "length_ang": 1.69, "bond_order": 0.5, "charge": -0.66, "hydrogen_bonds_accepted": 0, "angle_from_the_leaving_atom": 92}, {"atoms": "Si2–F4", "group": "F", "length_ang": 1.799, "bond_order": 0.41, "charge": -0.62, "hydrogen_bonds_accepted": 1, "angle_from_the_leaving_atom": 90}, {"atoms": "Si2–O10", "group": "OH", "length_ang": 1.674, "bond_order": 0.69, "charge": -0.9, "hydrogen_bonds_accepted": 1, "angle_from_the_leaving_atom": 117}]}], "ways_into_side_wells": [{"from": "the reactants' complex", "to": "intermediate 4", "point": "saddle 6", "what": "Between the two ends of its descents, Si2–O10 forms, H12 moves from O7 to O1 and H21 moves from O10 to O7.", "unstable_mode_per_cm": "160i", "that_mode_mostly_changes": ["Si2–O10"], "free_energy_at_25_C_kJ_per_mol": {"ωB97M-V": 28.0, "PBE0-D3(BJ)": 29.8, "r²SCAN-D4": 21.1, "LC-ωPBE-D3(BJ)": 33.3, "CCSD(T)": 35.7, "ωB97M-V in C-PCM": 21.7}, "energy_without_thermal_terms_by_ωB97M-V_kJ_per_mol": -50.7, "centre": "Si2", "centre's_charge": 1.99, "centre's_neighbours": [{"atoms": "Si2–O5", "group": "O(Si), which leaves", "length_ang": 1.63, "bond_order": 0.71, "charge": -1.03, "hydrogen_bonds_accepted": 0}, {"atoms": "Si2–O1", "group": "OH", "length_ang": 1.62, "bond_order": 0.81, "charge": -0.95, "hydrogen_bonds_accepted": 0, "angle_from_the_leaving_atom": 122}, {"atoms": "Si2–F3", "group": "F", "length_ang": 1.622, "bond_order": 0.6, "charge": -0.59, "hydrogen_bonds_accepted": 0, "angle_from_the_leaving_atom": 115}, {"atoms": "Si2–F4", "group": "F", "length_ang": 1.649, "bond_order": 0.56, "charge": -0.62, "hydrogen_bonds_accepted": 0, "angle_from_the_leaving_atom": 97}, {"atoms": "Si2–O10", "group": "OH₂", "length_ang": 2.192, "bond_order": 0.25, "charge": -0.74, "hydrogen_bonds_accepted": 0, "angle_from_the_leaving_atom": 84}], "other_changing_bonds": [{"atoms": "O7–H21", "length_ang": 1.512, "bond_order": 0.2}, {"atoms": "O10–H21", "length_ang": 1.034, "bond_order": 0.65}]}], "net_reaction": {"about": "That bond's reaction with the neutral reagent, between separate molecules in the continuum with no explicit water, each at 1 mol/L but for water, which is pure. Against eight measured equilibria, ωB97M-V's net reactions are 28 kJ/mol (109%) too favourable for the four in which HF replaces a borate's OH, and 6 (47%) off on average for the rest.", "smiles": "OO + O[Si](F)(F)O[SiH3] >> OO[Si](O)(F)F + O[SiH3]", "free_energy_at_25_C_kJ_per_mol": {"ωB97M-V": 36.4, "PBE0-D3(BJ)": 38.0, "r²SCAN-D4": 32.7, "LC-ωPBE-D3(BJ)": 41.5, "CCSD(T)": 37.6, "ωB97M-V in C-PCM": 36.3}, "energy_without_thermal_terms_by_ωB97M-V_kJ_per_mol": 40.2}, "other_saddles_or_held_points": {"about": "These are the structures' own B3LYP-D4 energies, with no thermal terms, above the reactants' complex. None is on the paths above.", "list": [{"between": ["intermediate 4", "intermediate 3"], "is_a_saddle": true, "energy_kJ_per_mol": 71.6, "changing_bonds_ang": ["Si–O 1.89", "O–H 1.48", "O–H 1.48", "O–H 1.15", "O–H 1.04", "O–H 1.04", "O–H 1.27"]}, {"between": ["the products' complex", "intermediate 4"], "is_a_saddle": true, "energy_kJ_per_mol": 77.4, "changing_bonds_ang": ["Si–O 1.83", "Si–O 1.86", "O–H 1.51", "O–H 1.48", "O–H 1.18", "O–H 1.04", "O–H 1.04", "O–H 1.24"]}]}, "starts_in_the_search": 8716, "series": ["Si–OSiH₃, with OH or F on the centre, in which what changes is the number of F groups on the centre", "Si(OH)F₂–OSiH₃ with each etchant"], "structures_ang": {"the separate cluster": ["O -1.799 0.250 1.042", "Si -0.204 0.268 1.256", "F 0.288 1.692 1.790", "F 0.234 -0.749 2.408", "O 0.548 -0.094 -0.092", "Si 0.784 -0.392 -1.704", "H -2.414 0.453 1.764", "H -0.520 -0.711 -2.328", "H 1.712 -1.537 -1.819", "H 1.371 0.819 -2.318"], "the reactants' complex": ["O -0.361 -0.801 1.004", "Si -1.325 -1.444 -0.051", "F -2.793 -1.743 0.555", "F -0.844 -2.917 -0.512", "O -1.591 -0.616 -1.413", "Si -1.146 0.482 -2.557", "O 2.184 -0.699 -0.884", "O 2.214 -0.971 0.535", "O -0.582 -1.219 3.659", "O -0.119 1.862 1.093", "O 1.933 1.980 -0.688", "H 1.235 -0.944 0.769", "H 0.144 0.084 -3.167", "H -2.205 0.500 -3.592", "H -1.020 1.824 -1.946", "H 1.607 2.418 -1.488", "H 2.116 0.296 -0.905", "H -0.498 -1.091 2.677", "H -0.240 0.872 1.107", "H 0.144 2.099 1.995", "H -0.031 -1.991 3.853", "H 1.178 2.021 -0.043"], "saddle 1": ["O -2.339 0.921 -0.670", "Si -1.391 -0.030 -1.556", "F -2.423 -0.557 -2.690", "F -0.360 0.738 -2.524", "O -0.816 -1.393 -0.931", "Si -0.360 -2.273 0.391", "O 0.489 0.837 -0.006", "O 0.817 2.213 -0.374", "O -1.332 1.492 1.731", "O 2.507 -0.332 -1.380", "O 2.201 0.355 2.033", "H 0.671 2.208 -1.336", "H -1.070 -3.571 0.328", "H -0.735 -1.556 1.630", "H 1.099 -2.499 0.347", "H 1.570 0.538 1.285", "H -0.523 1.206 1.202", "H -1.510 0.760 2.340", "H 2.104 -0.939 -2.017", "H 1.737 0.056 -0.882", "H -2.065 1.183 0.253", "H 1.726 0.644 2.826"], "intermediate 1": ["O 1.352 -2.251 -1.952", "Si 0.517 -1.227 -0.933", "F -0.204 -0.488 -2.252", "F 1.185 -2.003 0.459", "O 1.200 0.234 -0.457", "Si 2.226 0.611 0.786", "O -0.982 -1.677 -0.210", "O -2.220 -1.398 -0.898", "O -1.472 -0.390 2.223", "O -2.548 1.097 0.078", "O -0.433 2.390 -1.174", "H 1.908 -2.893 -1.488", "H 2.525 2.057 0.645", "H 1.593 0.383 2.107", "H 3.490 -0.156 0.697", "H -2.407 -0.457 -0.617", "H -1.214 -0.960 1.465", "H -0.633 -0.105 2.615", "H -2.185 0.808 0.942", "H -1.827 1.628 -0.338", "H 0.204 1.657 -1.020", "H -0.075 3.142 -0.678"], "saddle 2": ["O -0.368 -2.403 0.493", "Si -0.187 -1.035 -0.517", "F -0.329 0.524 -1.132", "F -1.533 -1.478 -1.422", "O 1.036 -1.589 -1.519", "Si 2.140 -0.890 -2.502", "O 0.752 -0.210 0.746", "O 1.160 -0.992 1.897", "O -1.938 2.546 1.245", "O -2.129 -0.195 0.914", "O 0.780 2.396 1.376", "H -1.260 -2.771 0.526", "H 1.501 -0.291 -3.703", "H 3.088 -1.941 -2.947", "H 2.904 0.174 -1.800", "H -2.098 0.789 0.995", "H -0.949 2.594 1.303", "H 1.126 2.469 2.278", "H 0.809 1.425 1.164", "H -2.919 -0.372 0.382", "H -2.166 3.036 0.441", "H 0.580 -1.787 1.781"], "intermediate 2": ["O -0.489 -2.274 0.298", "Si -0.619 -0.809 -0.643", "F -0.873 0.755 -1.232", "F -1.934 -1.385 -1.540", "O 0.504 -1.267 -1.865", "Si 2.086 -0.914 -2.042", "O 0.665 -0.002 0.381", "O 1.145 -0.755 1.525", "O -1.889 2.087 1.785", "O -1.941 -0.313 0.723", "O 0.710 2.524 1.182", "H -0.134 -3.004 -0.227", "H 2.349 0.546 -2.143", "H 2.541 -1.539 -3.314", "H 2.932 -1.466 -0.951", "H -1.907 0.615 1.122", "H -0.967 2.394 1.578", "H 0.858 3.092 0.411", "H 0.738 1.589 0.828", "H -1.984 -0.944 1.459", "H -2.476 2.688 1.301", "H 0.683 -1.619 1.363"], "saddle 3": ["O -0.695 -1.949 0.132", "Si 0.801 -1.037 0.291", "F 1.735 -2.325 -0.350", "F 1.074 -1.627 1.872", "O -0.196 0.342 0.995", "Si 0.399 1.711 1.708", "O 0.439 -0.430 -1.416", "O 1.506 0.340 -2.047", "O -2.453 -0.109 0.293", "O 2.188 0.035 0.371", "O -1.793 0.857 -2.039", "H -0.620 -2.658 -0.520", "H 1.331 1.417 2.820", "H 1.038 2.635 0.741", "H -0.792 2.402 2.272", "H -1.453 0.244 0.706", "H 3.002 -0.414 0.636", "H -0.925 0.381 -1.871", "H -2.163 0.453 -2.838", "H -2.437 0.301 -0.630", "H -2.085 -1.036 0.136", "H 2.100 0.467 -1.261"], "intermediate 3": ["O -0.580 -2.099 -0.024", "Si 0.822 -1.224 0.434", "F 1.957 -2.425 0.054", "F 0.673 -1.781 2.025", "O -0.393 0.265 0.964", "Si 0.160 1.693 1.661", "O 0.829 -0.545 -1.248", "O 2.041 0.153 -1.646", "O -2.723 0.415 -0.183", "O 2.038 -0.049 0.883", "O -1.237 0.691 -2.411", "H -0.695 -2.164 -0.982", "H 0.851 1.430 2.937", "H 0.980 2.502 0.736", "H -1.087 2.450 1.948", "H -1.329 0.259 0.574", "H 2.693 -0.382 1.510", "H -0.447 0.233 -2.009", "H -1.457 0.175 -3.200", "H -2.326 0.491 -1.092", "H -3.198 -0.430 -0.179", "H 2.427 0.340 -0.753"], "saddle 4": ["O 0.110 0.864 3.161", "Si 0.345 0.730 1.482", "F 1.448 1.999 1.444", "F 1.597 -0.387 1.460", "O 0.780 0.624 -0.731", "Si -0.261 1.304 -1.840", "O -0.690 -0.712 1.214", "O -2.123 -0.475 1.245", "O 1.964 -1.632 -1.495", "O -0.927 1.717 0.860", "O -0.203 -2.816 -0.377", "H -0.486 0.191 3.516", "H -0.254 2.775 -1.712", "H -1.638 0.770 -1.741", "H 0.271 0.943 -3.182", "H 1.971 -1.731 -2.459", "H -0.877 2.645 1.126", "H -0.421 -2.032 0.196", "H -0.944 -2.892 -0.996", "H 1.203 -2.184 -1.178", "H 1.287 -0.188 -1.023", "H -2.149 0.489 1.030"], "the products' complex": ["O -1.337 1.452 0.955", "Si -1.290 -0.110 0.324", "F -0.351 -0.649 1.644", "F -2.139 0.438 -1.027", "O 1.973 -2.254 0.276", "Si 1.866 -2.851 1.811", "O 0.082 -0.592 -0.602", "O 0.045 -0.576 -2.039", "O -0.494 3.444 -0.710", "O -2.465 -1.231 0.715", "O 0.886 1.919 -2.498", "H -0.887 1.542 1.808", "H 2.940 -3.870 1.918", "H 0.559 -3.505 2.072", "H 2.101 -1.812 2.845", "H -1.268 3.862 -1.116", "H 1.268 -1.623 -0.028", "H -0.862 2.762 -0.094", "H 0.402 2.506 -1.861", "H -3.227 -1.217 0.119", "H 1.823 2.018 -2.271", "H 0.374 0.348 -2.242"], "saddle 5": ["O -1.645 -0.860 0.812", "Si -0.665 -2.028 0.343", "F -1.068 -3.283 1.275", "F -0.965 -2.665 -1.098", "O 0.239 -0.186 -1.334", "Si 0.396 -0.547 -2.905", "O 0.949 -1.985 0.725", "O 1.687 -0.757 0.515", "O 1.103 0.803 2.704", "O -1.503 1.477 -0.317", "O -0.192 2.961 1.618", "H -1.648 0.069 0.408", "H -0.924 -0.772 -3.561", "H 1.061 0.558 -3.661", "H 1.219 -1.771 -3.131", "H 1.192 -0.386 -0.359", "H 0.466 0.290 3.225", "H 1.318 0.228 1.929", "H -0.778 1.015 -0.829", "H -1.038 2.066 0.324", "H 0.490 3.559 1.277", "H 0.306 2.215 2.038"], "intermediate 4": ["O 2.060 1.555 -2.219", "Si 0.799 0.722 -1.508", "F 0.170 0.368 -3.035", "F 1.518 1.097 0.098", "O -0.586 1.531 -1.060", "Si -1.131 2.236 0.320", "O 1.324 -1.614 1.570", "O 1.630 -0.399 2.286", "O -1.615 -2.030 -0.971", "O 0.883 -0.912 -1.154", "O -1.334 -1.808 1.744", "H 2.686 1.924 -1.579", "H -2.508 2.718 0.045", "H -0.295 3.396 0.718", "H -1.187 1.269 1.445", "H -1.623 -2.942 -1.299", "H 0.333 -1.703 1.699", "H 1.178 -1.139 -0.248", "H -1.678 -0.932 1.977", "H -1.531 -1.908 0.777", "H -0.706 -1.693 -1.160", "H 1.614 0.267 1.556"], "saddle 6": ["O -1.925 1.520 0.193", "Si -2.487 0.094 -0.332", "F -2.823 -1.073 0.744", "F -4.058 0.554 -0.526", "O -2.239 -0.422 -1.858", "Si -1.033 -1.030 -2.810", "O 0.568 1.480 0.898", "O 0.510 1.331 2.352", "O 3.129 1.080 0.379", "O -0.452 -0.650 0.005", "O 2.536 -0.602 2.481", "H -0.958 1.606 0.486", "H -0.635 -2.389 -2.379", "H 0.143 -0.131 -2.833", "H -1.601 -1.111 -4.178", "H 1.159 0.606 2.516", "H 3.199 0.683 -0.503", "H 2.154 1.301 0.491", "H -0.407 -1.379 0.641", "H 2.220 -1.457 2.151", "H 0.098 0.133 0.397", "H 2.903 -0.144 1.686"]}, "run_times": ["search by a learned potential (OrbMol-v2) plus a model of solvation, 4 runs (12 to 22 atoms): 128 to 1,118 s each on 16 vCPUs (AMD EPYC).", "convergence of saddles, with the descents to their ends, by B3LYP-D4 in C-PCM water, in PySCF, 11 runs (22 atoms): 197 to 718 s each on 8 vCPUs (AMD EPYC, Intel Xeon).", "relaxation of the lowest candidates by B3LYP-D4 in C-PCM water, in PySCF, 6 runs (22 atoms): 306 to 458 s each on 8 vCPUs (AMD EPYC, Intel Xeon).", "vibrations by B3LYP-D4 in C-PCM water, in PySCF, 12 runs (22 atoms): 479 to 722 s each on 16 vCPUs (AMD EPYC, Intel Xeon).", "def2-TZVPD single points in PySCF, in four functionals in SMD water, and in ωB97M-V also in C-PCM and a vacuum, 22 runs (4 to 22 atoms): 22 to 1,188 s each on 4 vCPUs (AMD EPYC, Intel Xeon).", "search by a learned potential (OrbMol-v2) plus a model of solvation, 4 runs (4 to 10 atoms): 18 to 237 s each on 4 vCPUs (AMD EPYC, Intel Xeon).", "relaxation of the lowest candidates by B3LYP-D4 in C-PCM water, in PySCF, 6 runs (4 to 12 atoms): 17 to 294 s each on 4 vCPUs (AMD EPYC, Intel Xeon).", "vibrations by B3LYP-D4 in C-PCM water, in PySCF, 6 runs (4 to 12 atoms): 13 to 170 s each on 4 vCPUs (AMD EPYC, Intel Xeon).", "search by a learned potential (OrbMol-v2) plus a model of solvation, with no result as it stopped with an error: 42 s on 16 vCPUs (Intel Xeon)."]}